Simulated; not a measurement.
{"formula": "AlSbO4", "space_group": "Pnc2", "property": "spontaneous polarisation and its reversal", "method": {"name": "r²SCAN, by the Berry phase along a path from a relaxed non-polar structure, at 0 K", "program": "The DFT code, with our own scripts for that structure, the path, the branch and the barrier", "known_error": "In our tests on 22 ferroelectric phases, the polarisation at 0 K was typically 28% from the one measured at finite temperature and usually too high, by half or more in all five with barriers under 5 meV per atom. At worst it was 6.6 times the measured one in SrBi₂Ta₂O₉ and 3.5 times in Sn₂P₂S₆, or 1.9 and 2.3 times other published values, which we took up only after seeing those misses. No measurement tests the barrier or the field."}, "notes": ["The polarisation by this route is the change from the reference, a non-polar structure halfway to the reversed crystal, on the one branch that the Berry phase follows over 7 points of a path from there to the crystal, which are interpolated and not relaxed. It is the charge that this route carries, and one that moves other atoms, or turns whole molecules, can give another size or the opposite sign.", "The reference was relaxed with its symmetry held, and is given with its own axes, origin and order of sites.", "The shifts of the crystal's sites run from the reference to the crystal, and are measured from the mean of the O atoms.", "The reference is the top of the path. Another route could be easier.", "The ideal field comes from the path's steepest slope of the energy against the polarisation, with the whole crystal turning over at once. Real crystals switch at far lower fields, by moving the walls between domains, if they don't break down first.", "Of three far references that were found, DFT was given only the two that a learned potential, PET-OMat, chose after relaxing each itself. No value here is the potential's.", "References were sought only in the crystal's primitive cell. An antipolar order that needs a larger cell wasn't tried, and could lie far lower, even below the crystal.", "Beside a near reference, a far one is taken for the top of the polar well only where a firm path with a low barrier leads to it.", "The values leave out spin–orbit coupling.", "The remaining notes are on the crystal's structure and ground state.", "The gap in r²SCAN is typically 20 to 30% too narrow, by our tests."], "caution": "Some of these results are doubtful; see the notes after them.", "values": {"spontaneous_polarisation_μC_per_cm2": null, "switching_barrier_upper_bound_meV_per_atom": 209, "polar_well_depth_upper_bound_meV_per_atom": 209, "ideal_switching_field_upper_bound_MV_per_cm": 197, "polarisation_by_this_route_μC_per_cm2": 29.3, "its_components_along_the_axes_μC_per_cm2": {"c": -29.3}, "quanta_between_branches_μC_per_cm2": {"c": 73.1}, "shifts_along_the_polarisation_Å": {"Al": -0.49, "Sb": 0.49, "O1": -0.09, "O2": 0.09}, "reference_band_gap_eV": 2.45, "reference_energy_above_the_crystal_meV_per_atom": 209, "reference_structure": {"space_group": "Pban", "origin_choice": 2, "cell": {"a": 4.728, "b": 5.473, "c": 4.719}, "sites": [["Al", "2a", 0.25, 0.25, 0], ["Sb", "2c", 0.75, 0.25, 0.5], ["O", "8m", 0.017, 0.0965, 0.2484]]}}, "structure": {"cell": {"a": 4.881, "b": 4.489, "c": 5.518}, "sites": [["Al", "2a", 0, 0, 0], ["Sb", "2b", 0.5, 0, 0.3214], ["O", "4c", 0.1667, 0.2341, 0.2735], ["O", "4c", 0.3201, 0.7258, 0.5472]], "relaxed_in": "r²SCAN", "starting_structure": "a calculated one from the Alexandria database"}, "ground_state": {"method": "r²SCAN", "program": "dft", "energy_above_hull_meV_per_atom": 34, "magnetic_order": "none"}, "notes_on_the_results": {"notes": ["Those differ slightly, which adds to the error of any difference between the runs, and can by itself fail a check.", "The polarisation is given as this route's and not as the crystal's, since the route carries so little charge for its barrier that a field is unlikely to drive it.", "The path has a gap at every point that was calculated.", "Another reference, in space group P2/c, lies 284 meV per atom above the crystal. Its unrelaxed path's barrier is 284 meV per atom. By that route the polarisation would be 7.2 μC/cm² along +c, since other atoms end in other places, and so more or less charge is carried across the crystal.", "Another reference, in space group Pmna, lies 334 meV per atom above the crystal. Its unrelaxed path's barrier is 334 meV per atom. By that route the polarisation would be 117 μC/cm² along +c, since other atoms end in other places, and so more or less charge is carried across the crystal.", "Another reference, in space group P2/c, lies 441 meV per atom above the crystal. Its unrelaxed path's barrier is 441 meV per atom. By that route the polarisation would be 7.2 μC/cm² along +c, since other atoms end in other places, and so more or less charge is carried across the crystal.", "Another reference, in space group Pmna, lies 334 meV per atom above the crystal. Its unrelaxed path's barrier is 447 meV per atom. By that route the polarisation would be 176 μC/cm² along −c, since other atoms end in other places, and so more or less charge is carried across the crystal.", "The search went on to far references, which take a large shear, or a shift of over 1.2 Å for some atom or 0.56 Å as a root mean square. Their paths' values are printed only for comparison, since a real crystal may well not switch by so long a route.", "A far one, in space group P4/nbm, lies 517 meV per atom above the crystal. Its unrelaxed path's barrier is 517 meV per atom, and it carries 43.8 μC/cm².", "A far one, in space group P2_1/c, lies 154 meV per atom above the crystal. Its unrelaxed path's barrier is 620 meV per atom, and it carries 29.3 μC/cm².", "The remaining notes are on the crystal's structure and ground state.", "The crystal lies 34 meV per atom above another structure of this formula, one from OQMD in space group I4_1md."]}, "run_times": {"this_property": ["r²SCAN relaxation, 13 runs (12 atoms): from 11 s (96 k-points, 2 steps) to 22 s (72 k-points, 12 steps) on 4 vCPUs (Intel Xeon), summing to 3.3 min.", "r²SCAN relaxation (12 atoms, 240 k-points, 2 steps): 5 s on 16 vCPUs (Intel Xeon).", "r²SCAN single point, 6 runs (12 atoms): from 16 s (300 k-points) to 26 s (320 k-points) on 4 vCPUs (Intel Xeon), summing to 2.0 min.", "r²SCAN single point with band energies, 12 runs (12 atoms): from 7 s (96 k-points, bands at 4 k-points) to 15 s (96 k-points, bands at 110 k-points) on 4 vCPUs (Intel Xeon), summing to 2.0 min.", "r²SCAN single point with band energies, 2 runs (12 atoms, 72 k-points): 6 s (bands at 152 k-points) and 9 s (bands at 172 k-points) on 16 vCPUs (Intel Xeon).", "r²SCAN single point with Berry-phase polarisation, 45 runs (12 atoms): from 9 s (150 k-points) to 38 s (392 k-points) on 4 vCPUs (Intel Xeon), summing to 14 min.", "r²SCAN single point with Berry-phase polarisation, 7 runs (12 atoms, 792 k-points): 13 to 27 s each on 16 vCPUs (Intel Xeon), summing to 2.2 min.", "The learned potential PET-OMat, screening of polarisation-switching paths (12 atoms, 3 paths): 24 s on 4 vCPUs (AMD EPYC).", "r²SCAN single point with Berry-phase polarisation (12 atoms, 150 k-points): 26 s on 4 vCPUs (Intel Xeon).", "Together these used 2.1 vCPU-hours."]}}